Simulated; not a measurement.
{"formula": "MgAuO2", "space_group": "Cmmm", "property": "electric field gradients and quadrupole couplings", "method": {"name": "r²SCAN", "program": "dft", "known_error": "These runs use's own PAW data, which differ from the ground state's."}, "notes": ["The gradients are for atoms at rest. Vzz is the tensor's principal value of largest size. A coupling is the size of eQVzz/h, for the isotope's tabulated quadrupole moment Q (Stone, IAEA, INDC(NDS)-0833, 2021). A site's number counts its element's sites in the structure's order.", "Spin–orbit coupling is left out, which can move the gradients at and beside Au. In our tests it moved some heavy elements' by next to nothing, and Bi's in Bi₂Se₃ by over half."], "caution": "Some of these results are doubtful; see the notes after them.", "values": {"sites": {"Mg": {"Vzz_1e21_V_per_m2": -1.48, "asymmetry": 0.34, "isotope": "25Mg", "quadrupole_coupling_size_MHz": 7.1, "highest_NQR_line_MHz": 2.09}, "Au1": {"Vzz_1e21_V_per_m2": -26.1, "asymmetry": 0.01, "Vzz_axis": "along b (towards a neighbouring O)", "isotope": "197Au", "quadrupole_coupling_size_MHz": 346, "highest_NQR_line_MHz": 173}, "Au2": {"Vzz_1e21_V_per_m2": -17.9, "asymmetry": 0.98, "isotope": "197Au", "quadrupole_coupling_size_MHz": 237, "highest_NQR_line_MHz": 136}, "O1": {"Vzz_1e21_V_per_m2": -12.6, "asymmetry": 0.44, "isotope": "17O", "quadrupole_coupling_size_MHz": 7.8, "highest_NQR_line_MHz": 2.26}, "O2": {"Vzz_1e21_V_per_m2": 8.1, "asymmetry": 0.2, "isotope": "17O", "quadrupole_coupling_size_MHz": 5.02, "highest_NQR_line_MHz": 1.49}}}, "structure": {"cell": {"a": 5.648, "b": 11.21, "c": 3.03}, "sites": [["Mg", "4e", 0.25, 0.25, 0], ["Au", "2c", 0.5, 0, 0.5], ["Au", "2d", 0, 0, 0.5], ["O", "4i", 0, 0.1175, 0], ["O", "4j", 0, 0.3126, 0.5]], "relaxed_in": "r²SCAN", "starting_structure": "a calculated one from the Materials Project"}, "ground_state": {"method": "r²SCAN", "program": "dft", "energy_above_hull_meV_per_atom": 66, "magnetic_order": "none"}, "notes_on_the_results": {"notes": ["By Löwdin's projections in the DFT code, Au1's d orbitals hold 9.59 electrons, and dxy + dx²−y² − (dxz + dyz)/2 − dz² is +0.34, with z along the axis of Vzz; Au2's d orbitals hold 9.02 electrons, and dxy + dx²−y² − (dxz + dyz)/2 − dz² is −0.70, with z along the axis of Vzz. These counts move charge from anions to cations, so they compare only between sites with like neighbours, and to about 0.03 electron. A positive imbalance makes Vzz more positive, but uneven p orbitals, which aren't counted, often outweigh it.", "The gradient at Au1 and Au2 is less sure than the known error says. Those of linear gold(I) were 11 to 38% too small, and those of square-planar gold(III) up to 1.9 mm/s off, most of all where the measured one is near zero.", "At Mg, O1 and O2, a coarser mesh of k-points may change the gradient by up to a quarter, or by 0.04 × 10²¹ V/m² where it is small.", "Where the asymmetry is near 1, Vzz's sign and axis say little.", "The remaining notes are on the crystal's structure and ground state.", "The ground state's bands, in r²SCAN, touch or overlap only slightly, and that functional can close a real gap."]}, "run_times": {"this_property": ["r²SCAN single point with electric field gradients (8 atoms, 4,050 k-points): 52 s on 4 vCPUs (Intel Xeon).", "r²SCAN single point with electric field gradients on a coarser k-mesh as a check (8 atoms, 1,920 k-points): 31 s on 4 vCPUs (Intel Xeon).", "r²SCAN single point (8 atoms, 1,040 k-points): 24 s on 4 vCPUs (AMD EPYC).", "Together these used 7.1 vCPU-minutes."]}}